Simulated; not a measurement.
{"formula": "VAlGe", "space_group": "P3_212", "property": "Bader charges", "method": {"name": "r²SCAN, with Bader's analysis of the density", "program": "our DFT code", "known_error": "In our tests on over 100 crystals, our DFT code's and VASP's mean charges of an element differed by 0.01 e in the median, and by about 0.3 e at most, in perchlorates, where our DFT code's match a calculation with all the electrons."}, "notes": ["A Bader charge is not an oxidation state: in a salt it's usually smaller, and in an alloy it also counts how the atoms share the space.", "Our own script averages the atoms' charges, and gives any maximum of the density on a bond between two like atoms of a non-metal or metalloid to those atoms.", "Electrons between the atoms, as in an electride, count as an atom's unless the density has a maximum there.", "The remaining notes are on the crystal's structure and ground state.", "r²SCAN can give a metal moments that are too large, or that the real one lacks, and can choose the wrong order."], "caution": "The crystal's structure or ground state is in some doubt; see the notes after the results.", "structure": {"cell": {"a": 4.778, "c": 6.628}, "sites": [["V", "3a", 0.1553, 0.8447, "2/3"], ["Al", "3a", 0.4939, 0.5061, "2/3"], ["Ge", "3a", 0.8301, 0.1699, "2/3"]], "relaxed_in": "r²SCAN", "starting_structure": "a calculated one, made by putting other elements into a structure from the Materials Project or the Crystallography Open Database and relaxing it with the learned potential PET-OMat"}, "values": {"mean_charges_e": {"V": 0.55, "Al": 0.86, "Ge": -1.41}, "mean_basin_volumes_Å3": {"V": 12.5, "Al": 10.7, "Ge": 20.5}}, "ground_state": {"method": "r²SCAN", "program": "our DFT code", "energy_above_hull_meV_per_atom": 68, "magnetic_order": "antiferromagnetic"}, "notes_on_the_results": {"notes": ["The remaining notes are on the crystal's structure and ground state.", "Another structure of this formula, one built by analogy with a form of MnAlGe, in space group P4/nmm, lies 46 meV per atom below the crystal.", "In its magnetic order, a distortion shifts atoms by up to 0.01 Å, which is averaged out in the structure that is given."]}, "run_times": {"this_property": ["Our DFT code, r²SCAN single point with Bader charges (18 atoms, 324 k-points, spin-polarised): 91 s on 16 vCPUs (AMD EPYC)."]}}